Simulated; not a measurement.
{"formula": "C11H12O2", "space_group": "P-1", "property": "orbital make-up of the electronic states", "method": {"name": "r²SCAN+rVV10, with Löwdin's projections of the states", "program": "our DFT code", "known_error": "In our tests on 61 crystals, our DFT code and VASP agreed within 0.05 eV on a centre and 1 point on a share nine times in ten, but another choice of orbitals often changes a share by 10 to 60% of itself, and typically moves a centre by 0.1 eV, or by 0.3 for an early metal's d and 0.7 for a metal's p."}, "notes": ["Our DFT code projects the states on free atoms' orbitals, made orthogonal by Löwdin's method, and our own script averages over energy, so counts and shares are approximate.", "A shell's centre is the mean energy of the middle 80% of its filled states, over all its element's atoms, and its marks are the means around their 10% and 90% points. Its count includes its share of the bonds, so a formally empty shell has one too.", "What a shell has below the lowest energy that is counted, as in the 2s bands of N, O and F, is left out, so its count can be short.", "Energies are from the valence-band top, and states are counted down to −12 eV. A shell may have gaps between its marks, so its centre is a mean and needn't be a level. Weight in a distant band can pull a mark far out, and the centre too.", "The shares of the highest filled and the lowest empty state are means over any states that are degenerate with them. Those within 0.3 eV can differ, since a flatter band nearby can outweigh that state.", "The rest of the states lies in shells that aren't named, such as most elements' outer s, or in no orbital, as between the atoms.", "The remaining notes are on the crystal's structure and ground state.", "In a crystal of molecules, the gap in r²SCAN+rVV10 was typically 35 to 45% narrower than by G₀W₀ in our tests."], "structure": {"cell": {"a": 7.316, "b": 7.559, "c": 8.355, "alpha": 68.7, "beta": 81.99, "gamma": 76.14}, "sites": [["C", "2i", 0.0033, 0.2386, 0.2614], ["C", "2i", 0.0563, 0.9417, 0.1975], ["C", "2i", 0.0735, 0.4122, 0.2583], ["C", "2i", 0.1166, 0.108, 0.1864], ["C", "2i", 0.1136, 0.0995, 0.7183], ["C", "2i", 0.171, 0.8031, 0.6547], ["C", "2i", 0.2271, 0.9713, 0.6443], ["C", "2i", 0.2868, 0.3863, 0.2286], ["C", "2i", 0.3069, 0.1355, 0.0973], ["C", "2i", 0.3037, 0.67, 0.5792], ["C", "2i", 0.3522, 0.3313, 0.069], ["H", "2i", 0.0058, 0.542, 0.1568], ["H", "2i", 0.0282, 0.4399, 0.3787], ["H", "2i", 0.1465, 0.8431, 0.1379], ["H", "2i", 0.1576, 0.2297, 0.71], ["H", "2i", 0.282, 0.443, 0.9575], ["H", "2i", 0.3169, 0.1096, 0.9754], ["H", "2i", 0.3298, 0.5192, 0.2185], ["H", "2i", 0.3527, 0.2712, 0.3404], ["H", "2i", 0.3612, 0.9994, 0.5796], ["H", "2i", 0.4131, 0.0203, 0.1767], ["H", "2i", 0.5039, 0.3232, 0.0407], ["H", "2i", 0.4778, 0.3497, 0.5746], ["O", "2i", 0.3095, 0.4935, 0.6293], ["O", "2i", 0.4219, 0.7529, 0.4563]], "relaxed_in": "r²SCAN+rVV10", "starting_structure": "a measured one from the Crystallography Open Database"}, "values": {"filled_shells": {"C 2p": {"electrons_per_atom": 2.8, "centre_eV": -4.38, "lower_mark_eV": -8.9, "upper_mark_eV": -1.0}, "H 1s": {"electrons_per_atom": 0.7, "centre_eV": -4.95, "lower_mark_eV": -9.7, "upper_mark_eV": -1.8}, "O 2p": {"electrons_per_atom": 4.7, "centre_eV": -4.31, "lower_mark_eV": -8.8, "upper_mark_eV": -1.3}}, "shares_within_0.3_eV_of_the_valence_band_top_percent": {"C 2p": 91, "H 1s": 8}, "shares_within_0.3_eV_of_the_conduction_band_bottom_percent": {"C 2p": 75, "O 2p": 18, "H 1s": 2, "the rest": 5}, "shares_of_the_highest_filled_state_percent": {"C 2p": 92, "H 1s": 8}, "shares_of_the_lowest_empty_state_percent": {"C 2p": 75, "O 2p": 19, "H 1s": 2, "the rest": 4}}, "ground_state": {"method": "r²SCAN+rVV10", "program": "our DFT code", "energy_above_hull_meV_per_atom": 117, "magnetic_order": "none"}, "notes_on_the_results": {"notes": ["The remaining notes are on the crystal's structure and ground state.", "Its volume ends 5% smaller than in the measured structure from which it began. The calculation leaves out thermal and zero-point expansion."]}, "run_times": {"this_property": ["Our DFT code, r²SCAN+rVV10 single point with density of states (50 atoms, 4×4×4 k-mesh, 448-point k-mesh for the density of states): 66 s on 16 vCPUs (AMD EPYC)."]}}